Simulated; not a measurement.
{"formula": "C2H7BaO8P", "space_group": "P2_1/c", "property": "band gap under pressure", "method": {"name": "r²SCAN+rVV10, from cells of slightly less and more volume with the shape and atoms relaxed, at 0 K", "program": "dft", "known_error": "In our tests of r²SCAN on nine mostly stiff crystals without moments, the gap's dE/d ln V was on average 1.0 eV from the measured one and its dE/dP 7 meV per GPa, though a soft crystal's error per GPa can be many times that."}, "notes": ["The remaining notes are on the crystal's structure and ground state.", "The gap in r²SCAN+rVV10 is typically 20 to 30% too narrow, by our tests."], "caution": "Some of these results are doubtful; see the notes after them.", "structure": {"cell": {"a": 6.18, "b": 11.793, "c": 12.17, "beta": 119.32}, "sites": [["Ba", "4e", 0.1377, 0.0775, 0.1914], ["H", "4e", 0.058, 0.6568, 0.7805], ["H", "4e", 0.2523, 0.5765, 0.1697], ["H", "4e", 0.2419, 0.1331, 0.5119], ["H", "4e", 0.3601, 0.6386, 0.5959], ["H", "4e", 0.3413, 0.6383, 0.2939], ["H", "4e", 0.4349, 0.0486, 0.8129], ["H", "4e", 0.4807, 0.1897, 0.7166], ["C", "4e", 0.204, 0.2007, 0.9331], ["C", "4e", 0.3557, 0.2101, 0.5324], ["P", "4e", 0.3604, 0.6749, 0.9763], ["O", "4e", 0.1298, 0.2304, 0.82], ["O", "4e", 0.1654, 0.1061, 0.9667], ["O", "4e", 0.1911, 0.6067, 0.8512], ["O", "4e", 0.2394, 0.573, 0.247], ["O", "4e", 0.2345, 0.7128, 0.4684], ["O", "4e", 0.4228, 0.2466, 0.1537], ["O", "4e", 0.4258, 0.5959, 0.6767], ["O", "4e", 0.426, 0.6008, 0.0887]], "relaxed_in": "r²SCAN+rVV10", "starting_structure": "a measured one from the Crystallography Open Database"}, "values": {"gap_slope_with_pressure_meV_per_GPa": -14.7, "gap_slope_with_log_volume_eV": 0.43, "least_direct_gap_slope_with_log_volume_eV": null, "hydrostatic_bulk_modulus_GPa": 29.5}, "ground_state": {"method": "r²SCAN+rVV10", "program": "dft", "energy_above_hull_meV_per_atom": 95, "band_gap_eV": 5.56, "magnetic_order": "none"}, "notes_on_the_results": {"notes": ["With 2% less and more volume (steps of 0.02 in ln V), and the shape and atoms relaxed, the pressure changes by +0.60 and −0.58 GPa, which is a bulk modulus of 29.5 GPa. Each 1% of volume changes a by 0.85%, b by 0.07% and c by 0.17%, and the angles too.", "The r²SCAN+rVV10 gap changes by −11 meV when squeezed and by +6 meV when stretched, so dE/d ln V is 0.43 eV and dE/dP is −14.7 meV per GPa. The two sides differ, so that slope is rough.", "The least direct gap changes by −23 meV when squeezed and by +10 meV when stretched. Those make no single slope. The squeezed side alone gives a dE/d ln V of 1.15 eV and the stretched side 0.51, and neither counts as a result.", "A slope of under 1 eV in the volume is within the method's error, so even its sign is unsure."]}, "run_times": {"this_property": ["r²SCAN+rVV10 relaxation in a fixed cell, 7 runs (76 atoms, 54 k-points): from 66 s to 3.8 min (both of those: 10 steps) on 16 vCPUs, summing to 17 min.", "r²SCAN+rVV10 single point with band energies, 3 runs (76 atoms): from 28 s (12 k-points, bands at 22 k-points) to 39 s (16 k-points, bands at 34 k-points) on 16 vCPUs (Intel Xeon), summing to 1.8 min.", "Together these used 5.0 vCPU-hours."]}}